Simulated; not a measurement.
{"formula": "Pd2CuAu3In3", "space_group": "P-62m", "property": "Bader charges", "method": {"name": "r²SCAN, with Bader's analysis of the density", "program": "our DFT code", "known_error": "In our tests on over 100 crystals, our DFT code's and VASP's mean charges of an element differed by 0.01 e in the median, and by about 0.3 e at most, in perchlorates, where our DFT code's match a calculation with all the electrons."}, "notes": ["A Bader charge is not an oxidation state: in a salt it's usually smaller, and in an alloy it also counts how the atoms share the space.", "Our own script averages the atoms' charges, and gives any maximum of the density on a bond between two like atoms of a non-metal or metalloid to those atoms.", "Electrons between the atoms, as in an electride, count as an atom's unless the density has a maximum there.", "The values leave out spin–orbit coupling."], "values": {"mean_charges_e": {"Pd": -0.43, "Cu": 0.22, "Au": -0.53, "In": 0.75}, "mean_basin_volumes_Å3": {"Pd": 17.7, "Cu": 11.7, "Au": 20.3, "In": 16.2}}, "structure": {"cell": {"a": 7.708, "c": 3.048}, "sites": [["Pd", "2c", "1/3", "2/3", 0], ["Cu", "1b", 0, 0, 0.5], ["Au", "3f", 0.2774, 0, 0], ["In", "3g", 0.6218, 0, 0.5]], "relaxed_in": "r²SCAN", "starting_structure": "a calculated one from the Alexandria database"}, "ground_state": {"method": "r²SCAN", "program": "our DFT code", "energy_above_hull_meV_per_atom": 77, "magnetic_order": "none"}, "run_times": {"this_property": ["Our DFT code, r²SCAN single point with Bader charges (9 atoms, 735 k-points): 23 s on 4 vCPUs (AMD EPYC)."]}}